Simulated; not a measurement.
{"formula": "Mg2Rh3Ga", "space_group": "P4/mmm", "property": "relaxed structure and formation energy", "method": {"name": "r²SCAN", "program": "dft", "known_error": "On alloys and other crystals with few anions or none in our tests, it missed measured formation enthalpies by 0.05 eV per atom and volumes by 1.5% on average. Its competing phases and elements may have used any of our builds. Put on one zero, their energies agreed within 0.13 meV per atom in nine of ten, but about one magnetic run in fifty ended in another state."}, "notes": ["A learned potential took the relaxation's first steps, and DFT finished it. No distortion of lower symmetry was looked for, except any that an order of spins or orbitals brings, so the crystal may be unstable against one.", "The hull is built from a list of measured and predicted phases of these elements, in the same method. Most of those were relaxed by a learned potential and then loosely by DFT, which in a few left the potential's cell as it was.", "In our tests the cohesive energies of 22 transition metals missed by 0.4 eV per atom on average, and a compound carries its elements' errors in proportion.", "The states at the Fermi level are averaged over about 0.1 eV.", "A label such as Rh1 counts that element's sites, in the structure's order.", "The formation energy is relative to hcp Mg, fcc Rh and α-Ga."], "values": {"formation_energy_eV_per_atom": -0.627, "energy_above_hull_meV_per_atom": 25, "cohesive_energy_eV_per_atom": 4.39, "band_gap_eV": 0.0, "states_at_fermi_level_per_eV_per_atom": 0.35, "unenhanced_sommerfeld_coefficient_mJ_per_K2_per_mol_of_atoms": 0.82, "density_g_per_cm3": 8.28, "volume_Å3_per_atom": 14.28, "magnetic_order": "none", "dimensions_of_bonding": 3, "is_polar": false, "nearest_neighbours_Å": {"Rh–Ga": 2.58, "Mg–Rh": 2.66}, "neighbours": {"Mg": "8 Rh (4 at 2.66 and 4 at 2.70 Å), 5 Mg (4 at 3.05 and 1 at 3.12 Å) and 1 Ga at 3.05 Å", "Rh1": "8 Mg at 2.66 Å and 4 Rh at 3.05 Å", "Rh2": "4 Ga at 2.58 Å, 4 Mg at 2.70 Å and 5 Rh (1 at 2.85 and 4 at 3.05 Å)", "Ga": "8 Rh at 2.58 Å, 4 Ga at 3.05 Å and 2 Mg at 3.05 Å"}, "lowest_mixture_of_other_formulas": [{"formula": "Mg5Rh6Ga", "space_group": "Immm", "share_of_atoms": 0.5, "formation_energy_eV_per_atom": -0.562, "structure_is_from": "Alexandria"}, {"formula": "MgRh2Ga", "space_group": "Fm-3m", "share_of_atoms": 0.5, "formation_energy_eV_per_atom": -0.731, "structure_is_from": "the Materials Project"}], "energy_above_that_mixture_meV_per_atom": 20}, "structure": {"cell": {"a": 3.047, "c": 9.226}, "sites": [["Mg", "2g", 0, 0, 0.1691], ["Rh", "1c", 0.5, 0.5, 0], ["Rh", "2h", 0.5, 0.5, 0.3457], ["Ga", "1b", 0, 0, 0.5]], "relaxed_in": "r²SCAN", "before_relaxation": {"source": "a calculated one from the Alexandria database", "space_group": "P4/mmm", "cell": {"a": 3.085, "c": 9.266}, "sites": [["Mg", "2g", 0, 0, 0.1672], ["Rh", "1c", 0.5, 0.5, 0], ["Rh", "2h", 0.5, 0.5, 0.3446], ["Ga", "1b", 0, 0, 0.5]]}}, "notes_on_the_results": {"notes": ["The crystal lies 25 meV per atom above another structure of this formula, one built by analogy with a form of Mg₂Rh₃Sn, in space group P-3m1. That structure has a formation energy of −0.651 eV per atom and 14.2 Å³ per atom, and is listed with 6 atoms in its primitive cell. On its own mesh of k-points, that structure's gap is zero in r²SCAN.", "No lower state came from starting with parallel spins."]}, "run_times": {"relaxation_and_ground_state": ["The learned potential PET-MAD, first guess at the structure, which DFT may not use (6 atoms): 15 s on 4 vCPUs (AMD EPYC).", "r²SCAN single point, 5 runs (6 atoms): from 6 s (384 k-points, light settings) to 11 s (1,014 k-points) on 4 vCPUs (Intel Xeon), summing to 49 s.", "r²SCAN relaxation (6 atoms, 432 k-points, 5 steps): 10 s on 4 vCPUs (Intel Xeon).", "r²SCAN single point with band energies (6 atoms, 486 k-points, bands at 234 k-points): 17 s on 4 vCPUs (Intel Xeon).", "Together these used 6.1 vCPU-minutes."]}}